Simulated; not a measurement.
{"formula": "ThFePN", "space_group": "P4/nmm", "property": "magnetic ground state among collinear orders", "method": {"name": "r²SCAN", "program": "dft", "known_error": "On metals of V to Ni other than oxides and halides in our tests, it told rightly whether a magnet has a net moment or is an antiferromagnet in 82 of 96, made strong magnets' net moments 14% too large on average, and gave moments to 13 of 22 that have no magnetic order. Its competing phases and elements may have used any of our builds. Put on one zero, their energies agreed within 0.13 meV per atom in nine of ten, but about one magnetic run in fifty ended in another state."}, "notes": ["The moments are spins alone, and a site's is that within a sphere whose radius is about 0.4 of its atom's shortest bond.", "The values with spin–orbit coupling rest on a further run, with no atom moved and the spins started along c. All the others leave it out.", "Plain r²SCAN's moments in the antiferromagnetic metals that we tested were about right where the measured ones are large, but 1 to 2 μB too high where those are about 2 μB or less. Plain r²SCAN also gives moments, small or large, to many metals that have no magnetic order.", "In square sheets of Fe in tetrahedra, r²SCAN gives moments that are too large, and often a gap. Real crystals with such sheets are mostly metals, with smaller moments or, as in FeSe and LiFeAs, no magnetic order."], "caution": "Some of these results are doubtful; see the notes after them.", "structure": {"origin_choice": 2, "cell": {"a": 4.002, "c": 8.516}, "sites": [["Th", "2c", 0.25, 0.25, 0.3613], ["Fe", "2a", 0.75, 0.25, 0], ["P", "2c", 0.25, 0.25, 0.8601], ["N", "2b", 0.75, 0.25, 0.5]], "relaxed_in": "r²SCAN", "starting_structure": "a calculated one from the Alexandria database"}, "values": {"magnetic_order": "antiferromagnetic", "kind_of_order_is_decided_in_this_method": true, "net_moment_μB_per_formula_unit": 0.0, "site_moments_μB": {"Fe": [2.61, -2.61]}, "with_spin_orbit": {"sizes_of_spin_moments_μB": {"Fe": 2.6}}, "without_it_on_the_same_k_points": {"sizes_of_spin_moments_μB": {"Fe": 2.6}}, "list_of_orders": [{"order": "the ground state's order (spins opposed in half of the Fe–Fe pairs at 2.83 Å, all at 4.00 Å and all at 8.52 Å)", "energy_meV_per_magnetic_atom": -419}, {"order": "spins opposed in half of the Fe–Fe pairs at 2.83 Å, all at 4.00 Å and none at 8.52 Å", "energy_meV_per_magnetic_atom": -419}, {"order": "spins opposed in all of the Fe–Fe pairs at 2.83 Å, none at 4.00 Å and none at 8.52 Å", "energy_meV_per_magnetic_atom": -233}, {"order": "spins opposed in half of the Fe–Fe pairs at 2.83 Å, half at 4.00 Å and none at 8.52 Å", "energy_meV_per_magnetic_atom": -221}, {"order": "parallel spins", "energy_meV_per_magnetic_atom": 0}]}, "ground_state": {"method": "r²SCAN", "program": "dft", "energy_above_hull_meV_per_atom": 0}, "notes_on_the_results": {"notes": ["By their coarse meshes of k-points, the list's energies can be several meV off.", "Spins are opposed in half of the Fe–Fe pairs at 2.83 Å and in all at 4.00 Å. The spins form alternating (111) layers, 2.7 Å apart.", "This is the lowest state found from 25 collinear starts. The list's distances and energies, per Fe, are from rougher runs with fewer k-points, on one structure close to the final one. With the two compared states relaxed and with the full k-points, this state lies 319 meV per Fe below parallel spins. The list leaves out further states, from −0.4 up.", "In its magnetic order, a distortion strains the crystal by up to 0.7%, which is averaged out in the structure that is given."]}}